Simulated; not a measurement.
{"formula": "TbFe2Ge2", "space_group": "I4/mmm", "property": "Bader charges", "method": {"name": "r²SCAN, with Bader's analysis of the density", "program": "our DFT code", "known_error": "In our tests on ten compounds of lanthanides with 4f in the core, our DFT code's charge on the lanthanide was 0.03 to 0.08 e higher than VASP's, and no other element's differed by more."}, "notes": ["A Bader charge is not an oxidation state: in a salt it's usually smaller, and in an alloy it also counts how the atoms share the space.", "Our own script averages the atoms' charges, and gives any maximum of the density on a bond between two like atoms of a non-metal or metalloid to those atoms.", "Electrons between the atoms, as in an electride, count as an atom's unless the density has a maximum there.", "The remaining notes are on the crystal's structure and ground state.", "Tb is calculated as trivalent, with its 4f electrons held in the core, so their moment and levels are left out. Its PAW file is pslibrary's, regenerated with an added f projector that was set by agreement with VASP.", "r²SCAN can give a metal moments that are too large, or that the real one lacks, and can choose the wrong order."], "structure": {"cell": {"a": 3.923, "c": 10.87}, "sites": [["Tb", "2a", 0, 0, 0], ["Fe", "4d", 0, 0.5, 0.25], ["Ge", "4e", 0, 0, 0.3855]], "relaxed_in": "r²SCAN", "starting_structure": "a calculated one from the Materials Project"}, "values": {"mean_charges_e": {"Tb": 1.56, "Fe": 0.18, "Ge": -0.96}, "mean_basin_volumes_Å3": {"Tb": 16.7, "Fe": 13.6, "Ge": 19.8}}, "ground_state": {"method": "r²SCAN", "program": "our DFT code", "energy_above_hull_meV_per_atom": 0, "magnetic_order_without_4f_moments": "ferromagnetic"}, "run_times": {"this_property": ["Our DFT code, r²SCAN single point with Bader charges (5 atoms, 1,568 k-points, spin-polarised): 54 s on 4 vCPUs (AMD EPYC)."]}}